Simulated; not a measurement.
{"formula": "Ba2PdBi5", "space_group": "I4mm", "property": "optical response and colour of a metal", "method": {"name": "r²SCAN+rVV10", "program": "dft", "known_error": "In our tests on 21 metals, its reflectance near 633 nm missed the measured one by 4 percentage points in the median, but by 19 to 28 in copper, TiN and AuAl₂, and in an earlier test by 38 in VN."}, "notes": ["The spectrum is that of independent particles, without local fields or spin–orbit coupling. The free electrons' damping isn't calculated, but taken as 0.1 eV. The transitions between bands are smeared by 0.1 eV, and their lifetimes, which would smooth peaks and dips, are left out.", "A reflectance is a flat surface's at normal incidence, and the colour is that of its mirror reflection in daylight. They and ε are means over polarisations. The film is free-standing and has that mean ε, and the sunlight is AM1.5G. The sphere is far smaller than the wavelength, and a value for a range is a mean over photon energy.", "The lowest plasmon is taken as the first energy at which ε₁ rises through zero with an ε₂ under 2, or under 5 if that zero is sharp. The strongest peak of energy loss can lie far higher. Over 8 eV ε₁ often grazes zero, so the plasmon can be many eV wide, and another zero could have counted. Its energy hasn't been tested against measurement."], "values": {"unscreened_plasma_energy_of_free_electrons_eV": 3.79, "least_unscreened_plasma_energy_over_polarisations_eV": 3.05, "polarisation_of_plasmon_and_onset": "across c", "lowest_plasmon_eV": 10.08, "interband_onset_eV": null, "reflectance_percent": {"450 nm": 50, "550 nm": 60, "633 nm": 61, "650 nm": 61}, "permittivity_at_633_nm": {"ε1": -7.4, "ε2": 15}, "interband_ε2": {"0.5 eV": 63, "0.75 eV": 61, "1 eV": 42, "1.25 eV": 27, "1.5 eV": 19, "2 eV": 14, "3 eV": 7.8, "5 eV": 5.0}, "plasmonic_quality_−ε1/ε2_at_633_nm": 0.48, "colour_CIELAB": {"L*": 81, "a*": -1, "b*": 8, "C*": 8}, "sunlight_absorbed_by_an_opaque_piece_percent": 39, "daylight_through_a_10_nm_film_percent": 34, "width_of_hyperbolic_range_eV": 0.0, "absorption_of_a_small_sphere_in_water_um2_per_um3": {"400 to 700 nm": 22, "700 to 1350 nm": 5.3}, "mean_interband_ε2_from_800_to_2500_nm": 43}, "structure": {"cell": {"a": 7.129, "c": 10.737}, "sites": [["Ba", "4b", 0, 0.5, 0], ["Pd", "2a", 0, 0, 0.1782], ["Bi", "2a", 0, 0, 0.4531], ["Bi", "8c", 0.2369, 0.2369, 0.7479]], "relaxed_in": "r²SCAN+rVV10", "starting_structure": "a calculated one from the Alexandria database"}, "ground_state": {"method": "r²SCAN+rVV10", "program": "dft", "energy_above_hull_meV_per_atom": 112, "magnetic_order": "none"}, "notes_on_the_results": {"notes": ["The free electrons' plasma energy is 3.79 eV (4.1 across c and 3.1 along c). The plasmon is given for light polarised across c, where the crystal conducts best. With the transitions between bands, the lowest plasmon lies at 10.08 eV, where that polarisation's ε₁ rises through zero and ε₂, with the free electrons' part, is 0.77.", "Up to 8 eV, the mean ε₂ of the transitions between bands has a local peak of 8.6 at 3.8 eV. For light polarised across c, the ε₂ of the transitions between bands is already over 1 at 0.3 eV, the lowest energy that is looked at, so no onset is given. A clear window, in which it stays under 1 just above the plasmon, is looked for only where the plasmon lies under 5 eV.", "At 633 nm, by axis, ε is −13 + 16i across c and 3.4 + 14i along c. Depending on the polarisation, it reflects 69% across c and 44% along c, a contrast of 25 points.", "The absorption of a small sphere of it in water has no strong, clear peak between 0.5 and 5 eV, but rises to 87 μm² per μm³ by 5 eV. The sphere's plasmon needs ε₁ near −3.5 and a small ε₂.", "From 1.28 eV to 3.89 eV, ε₁ is negative for one polarisation and positive for another, and that is the widest of several such stretches. But to count as hyperbolic it has to be larger in size than ε₂ in both, and no such range is 0.05 eV wide. Within that stretch it comes nearest at 3.29 eV, where ε is −3.0 + 5.7i across c and 4.3 + 8.4i along c."]}, "run_times": {"this_property": ["r²SCAN+rVV10 single point with independent-particle optics (8 atoms, 6×6×6 k-mesh, 146 bands, k·p interpolation between the k-points): 3.6 min on 4 vCPUs (Intel Xeon)."]}}